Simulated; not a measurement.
{"formula": "LaBi3Te6", "space_group": "P2_1/m", "property": "point defect", "of": {"defect": "La on Bi's site", "site": ["Bi", "2e", 0.9598, 0.25, 0.6953]}, "method": {"name": "HSE06 supercell at one k-point, with the atoms held where r²SCAN+rVV10 left them after a search in PBEsol, and corrected for its size", "program": "VASP 6.6.1, with our DFT code for the band gap and the permittivities, and pydefect 0.10.1 for the correction"}, "notes": ["Charges from +2 to −2 were calculated, in a supercell of 60 atoms whose images lie 13.1 Å apart. There, at one mean-value k-point, away from Γ, VASP relaxed 17 defect structures with PBEsol, and then, with r²SCAN+rVV10, the best at each charge that the defect held. A relaxation stops, often at its first step in the second functional, once it is predicted to gain under 4 meV more in the first or 8 meV in the second, and that gain is counted. One that runs out of steps may have up to 50 meV left. The size correction (after Kumagai and Oba) uses a static permittivity of 25 to 43 by axis. Of three sites it is on the one that is lowest at a charge of 0, by 0.07 and 0.13 eV in PBEsol. Its other charges were started only there, and on another site its levels may differ.", "VASP then ran HSE06 on one of the defect's structures and on the perfect cell, with the atoms held. Those are the states that were stable in r²SCAN or might become so, with any other spin that lay lowest in PBEsol but that neither of the two could hold, and the hybrid hasn't tested any other charge. The valence-band top is the perfect cell's highest level, moved by r²SCAN's step from its k-point to the true top, and the gap of 1.1 eV is HSE06's by our DFT code. These values leave out spin–orbit coupling, which narrows the ground state's gap by 0.79 eV.", "Where La has a partly filled d or f shell, its levels are less sure, since its structures and spins come from semilocal functionals, and a hybrid too can misplace such a shell.", "An electron that might trap itself beside it wasn't sought. Only the nearest neighbours are listed, so longer bonds may be left out.", "The remaining notes are on the crystal's structure and ground state.", "The ground state's band edges weren't searched for again with spin–orbit coupling, so its gap with that may be too wide. The ground state's two gaps alone don't show whether spin–orbit coupling has inverted the bands.", "Without spin–orbit coupling, the gap in r²SCAN+rVV10 of a compound of Pb, Bi or Po can be far wider than the real one, as it is in PbTe and Bi₂Te₃.", "With spin–orbit coupling a gap in r²SCAN+rVV10 is usually too narrow, unless the bands are inverted, so it needn't be nearer the real one than the gap without."], "values": {"host_band_gap_eV": 1.13, "stable_charges": [0], "transition_levels": []}, "structure": {"cell": {"a": 13.141, "b": 4.403, "c": 13.132, "beta": 110.34}, "sites": [["La", "2e", 0.1959, 0.25, 0.0437], ["Bi", "2e", 0.3423, 0.25, 0.4501], ["Bi", "2e", 0.6028, 0.25, 0.1483], ["Bi", "2e", 0.9598, 0.25, 0.6953], ["Te", "2e", 0.1217, 0.25, 0.4759], ["Te", "2e", 0.2342, 0.25, 0.8005], ["Te", "2e", 0.5626, 0.25, 0.3862], ["Te", "2e", 0.6011, 0.25, 0.9201], ["Te", "2e", 0.7577, 0.25, 0.7478], ["Te", "2e", 0.9721, 0.25, 0.1081]], "relaxed_in": "r²SCAN+rVV10", "starting_structure": "a calculated one from the Alexandria database"}, "ground_state": {"method": "r²SCAN+rVV10", "program": "our DFT code", "energy_above_hull_meV_per_atom": 27, "magnetic_order": "none"}, "notes_on_the_results": {"notes": ["The defect is neutral at every Fermi level, with no level found in the gap. No positive state was found to be stable in the gap. No negative state was found to be stable in the gap.", "Counting from the valence-band top, the study from r²SCAN+rVV10's energies, in the same gap, has no level in the gap.", "At a charge of 0, it has 7 Te at 3.20 to 3.68 Å, where Bi had 6 Te at 2.97 to 3.38 Å, and lies 0.4 Å off the site."], "on_the_method": {"known_error": "This sort of defect wasn't checked systematically, but donors' levels deeper than 0.1 eV were 0.3 eV from measured ones on average, and anion vacancies' 0.5 eV."}}, "run_times": {"this_property": ["Our DFT code, r²SCAN single point (20 atoms, 18 k-points): 17 s on 4 vCPUs (AMD EPYC).", "Our DFT code, r²SCAN single point (20 atoms, 56 k-points): 16 s on 16 vCPUs (AMD EPYC).", "Our DFT code, r²SCAN single point with band energies, 4 runs (20 atoms): from 13 s (36 k-points, bands at 4 k-points) to 28 s (18 k-points, bands at 45 k-points) on 16 vCPUs (AMD EPYC), summing to 90 s.", "Our DFT code, HSE06 single point with band energies (20 atoms, 18 k-points, bands at 3 k-points): 6.2 min on 32 vCPUs (AMD EPYC).", "Our DFT code, r²SCAN DFPT Γ-point phonons, permittivity and Born charges with their ground state (20 atoms, 36 k-points, 256-point k-mesh for the field's response in a reduced basis): 54 min on 16 vCPUs (AMD EPYC).", "Our DFT code, r²SCAN DFPT permittivity and Born charges with their ground state (20 atoms, 140 k-points, further k-points of its own for the field's response): 6.6 min on 16 vCPUs (AMD EPYC).", "pydefect, finite-size charge corrections, 12 runs: 2 s each on 4 vCPUs (Intel Xeon), summing to 24 s.", "Its runs, timed or not, include those on the perfect crystal, and the semilocal search for the defect's structures."]}}